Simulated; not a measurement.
{"material": "amorphous As₃₃Ge₃₂Te₃₅", "family": "selector and phase-change alloys", "design": {"base": "Te", "second": "As", "second_percent": 33, "third": "Ge", "third_percent": 32, "fourth": null, "fourth_percent": 0}, "nominal_atomic_percent": {"As": 33.0, "Ge": 32.0, "Te": 35.0}, "method": "One cell of this glass, which learned potentials quenched from the melt and DFT then relaxed. One cell's values scatter about the glass's. The melts were cooled under a load, which was chosen to bring six trial glasses near their measured densities. So fast a quench leaves more disorder than a real glass has, and the composition may really crystallise or unmix. VASP then calculated the cells in r²SCAN+rVV10 at one k-point, without spin. A cell counts as relaxed if no force is over 0.15 eV/Å. A learned potential proposes how the ions follow a strain or a field, and directions in which it slides are pinned. That can leave one cell's modulus a fifth too high. The moduli are Voigt's averages, an upper bound. Neighbours are counted within 0.4 Å of the sum of their covalent radii but not across four-membered rings, and their means are over the atoms. The mean bond length averages each kind of bond's median. The formation energy is from the elements' crystals and molecules, whose runs had their own cutoff and k-meshes, with no correction. The electrons' responses are plain r²SCAN's. The spectrum is of independent electrons on a finer mesh, with the empty bands raised by HSE06's shift. Tauc's line is fitted where α is 100,000 to 400,000 per cm. The index is at 1550 nm, from that spectrum alone. The index leaves out the defects' absorption, below the Tauc gap or under 0.25 eV in r²SCAN. A nearly gapless cell's index can be a fifth from the others'.", "check_against_measurements": {"summary": "Against measurements on chalcogenide films and glasses, this method's mean error, and its root-mean-square error in a change, were: density 3% low and 4% (32 cases, and 1 with no value); Young's modulus 14% low and 20% (32 cases); index 7% high and 11% (18 cases); dielectric constant κ 4% high and 24% (8 cases, and 2 with no value); Tauc gap 22% low and 29% (27 cases). Over amorphous materials of all sorts, they were 1% high and 2% for 50 bond lengths, and 1% high and 13% for 53 coordination numbers. Between like materials the Tauc gap did no better than predicting no change. There were too few cases to judge dielectric constant κ. No formation energy or thermal conductivity was compared.", "properties": {"density": {"bar": "met", "least_change_taken_as_resolved": "10%"}, "Young's modulus": {"bar": "missed, with an error in a change of 20%, against a bar of 13% and 44% for predicting no change", "least_change_taken_as_resolved": "22%"}, "refractive index": {"bar": "missed, with an error in a change of 11%, against a bar of 3.5% and 22% for predicting no change", "least_change_taken_as_resolved": "13%"}, "mean bond length": {"bar": "missed, with an error in a change of 2.7% among films, against a bar of 2% and 22% for predicting no change", "least_change_taken_as_resolved": "4%"}, "mean coordination number": {"bar": "missed, with an error in a change of 13% (15% among films), against a bar of 10% and 69% for predicting no change", "least_change_taken_as_resolved": "17%"}}, "failed": {"Tauc gap, between like materials": "an error in a change of 29%, against a bar of 9% and 24% for predicting no change"}}, "atoms_in_the_cell": {"As": 32, "Ge": 31, "Te": 34}, "density_g_per_cm3": 5.34, "youngs_modulus_gpa": 31.661, "mean_coordination": 2.99, "mean_bond_length_angstrom": 2.59, "formation_energy_ev_per_atom": 0.086, "refractive_index": 4.756, "tauc_gap_ev": 0.543, "bulk_modulus_gpa": 23.124, "shear_modulus_gpa": 12.447, "hse06_gap_between_levels_at_gamma_ev": 0.979, "failures": ["It gave no response to a field. The electrons didn't reach self-consistency."], "structure_from_the_learned_potential": {"cubic_cell_side_angstrom": 14.065, "positions_angstrom": {"As": [[5.127, 10.797, 13.006], [13.443, 6.217, 4.196], [9.701, 4.476, 13.931], [10.322, 12.608, 9.537], [6.808, 13.64, 8.777], [10.857, 7.633, 13.367], [2.72, 5.634, 3.236], [7.369, 9.973, 6.514], [6.86, 8.006, 13.908], [8.061, 2.981, 11.036], [3.995, 8.479, 10.19], [9.28, 2.578, 8.22], [10.597, 1.184, 4.613], [10.205, 2.239, 0.797], [3.582, 9.882, 4.723], [7.692, 2.407, 6.328], [1.547, 6.431, 5.276], [11.228, 9.927, 12.39], [8.639, 0.082, 5.636], [12.664, 9.153, 9.814], [13.313, 10.158, 13.755], [9.066, 8.393, 0.904], [2.88, 13.68, 5.798], [10.757, 10.735, 8.038], [1.028, 4.086, 2.344], [3.143, 1.591, 4.341], [5.824, 6.138, 1.026], [10.235, 4.048, 11.517], [8.965, 0.913, 11.945], [2.992, 3.078, 1.077], [2.683, 0.783, 2.058], [8.333, 0.776, 0.236]], "Ge": [[7.143, 13.579, 11.211], [6.194, 2.069, 0.547], [13.873, 10.801, 3.618], [11.666, 5.102, 5.612], [9.41, 2.76, 3.073], [9.119, 0.112, 8.08], [13.07, 11.27, 7.369], [11.129, 2.71, 6.534], [12.758, 11.689, 1.562], [0.398, 0.457, 13.648], [12.48, 13.74, 9.7], [6.233, 7.599, 10.948], [5.803, 10.973, 4.884], [1.135, 5.43, 10.832], [5.375, 2.669, 7.508], [9.54, 11.226, 5.84], [6.525, 6.639, 8.516], [1.799, 4.331, 6.666], [2.746, 8.741, 12.374], [6.598, 11.185, 8.488], [13.104, 8.618, 4.793], [9.4, 10.626, 13.94], [7.447, 11.416, 12.444], [11.485, 7.072, 9.175], [12.954, 2.977, 10.759], [5.703, 9.788, 1.101], [4.299, 8.628, 2.756], [10.486, 6.882, 6.88], [3.161, 6.233, 9.187], [1.392, 2.68, 13.283], [4.222, 13.0, 13.493]], "Te": [[13.181, 5.14, 8.799], [0.449, 12.211, 9.33], [6.175, 6.962, 3.464], [7.356, 10.943, 2.757], [0.747, 2.671, 4.628], [4.043, 10.768, 8.792], [13.219, 12.729, 5.247], [4.469, 7.011, 6.802], [10.138, 5.234, 3.458], [7.157, 4.393, 13.222], [5.035, 13.678, 1.819], [12.274, 0.356, 12.239], [3.235, 1.089, 7.964], [10.256, 12.261, 1.72], [12.525, 8.246, 1.328], [1.745, 12.39, 13.049], [8.166, 5.748, 6.675], [2.088, 7.697, 1.754], [2.325, 11.468, 3.024], [0.068, 8.876, 7.254], [9.441, 6.428, 10.715], [13.364, 0.209, 1.929], [7.914, 9.799, 10.387], [13.547, 4.44, 13.174], [4.401, 4.319, 5.664], [5.48, 13.514, 5.391], [0.193, 7.94, 11.532], [6.817, 2.88, 3.062], [3.581, 6.18, 12.424], [4.894, 0.72, 11.75], [13.115, 1.489, 7.845], [1.787, 2.484, 10.743], [10.44, 8.752, 4.926], [5.268, 4.411, 9.594]]}}, "structure_relaxed_by_dft": {"cubic_cell_side_angstrom": 14.086, "positions_angstrom": {"As": [[4.985, 10.85, 12.991], [13.607, 6.6, 3.913], [9.815, 4.54, 13.891], [10.304, 12.483, 9.649], [6.607, 13.36, 8.868], [10.769, 7.651, 13.053], [2.75, 5.556, 3.319], [7.418, 9.873, 6.484], [6.848, 8.17, 13.873], [8.264, 2.801, 10.824], [4.162, 8.139, 10.497], [9.119, 2.14, 8.581], [10.547, 1.512, 4.962], [10.25, 2.299, 0.8], [3.609, 9.748, 4.781], [7.483, 2.464, 6.74], [1.57, 6.534, 5.228], [11.156, 9.839, 11.829], [8.428, 0.411, 5.671], [12.285, 9.177, 9.704], [13.335, 10.078, 13.069], [9.154, 8.531, 0.678], [2.738, 13.586, 5.775], [10.926, 10.693, 8.106], [0.96, 4.111, 2.391], [3.036, 1.551, 4.39], [5.836, 6.232, 0.907], [10.375, 3.933, 11.495], [8.98, 0.707, 11.898], [2.915, 3.101, 1.12], [2.594, 0.79, 2.086], [8.39, 0.831, 0.192]], "Ge": [[7.057, 13.449, 11.278], [6.194, 2.125, 0.664], [13.85, 11.068, 3.439], [11.997, 5.2, 5.247], [9.488, 2.884, 3.126], [8.897, 13.829, 8.1], [13.208, 11.36, 7.372], [10.943, 3.219, 6.881], [12.765, 11.914, 1.302], [0.279, 0.574, 13.683], [12.392, 13.79, 9.814], [6.491, 7.459, 11.247], [5.805, 10.918, 4.896], [1.283, 5.588, 11.251], [5.11, 2.518, 7.686], [9.588, 11.196, 5.87], [6.774, 6.478, 8.557], [1.645, 4.419, 6.663], [2.94, 8.492, 12.719], [6.559, 10.914, 8.542], [13.208, 8.926, 4.619], [9.671, 10.946, 14.023], [7.407, 11.414, 12.668], [11.4, 7.039, 8.915], [13.162, 3.185, 10.359], [5.548, 9.844, 1.074], [4.379, 8.518, 2.8], [10.636, 6.869, 6.543], [3.225, 6.089, 9.198], [1.326, 2.754, 13.314], [4.168, 13.053, 13.62]], "Te": [[13.498, 5.484, 8.728], [0.352, 12.239, 9.517], [6.373, 6.909, 3.448], [7.224, 11.092, 2.648], [0.663, 2.689, 4.673], [4.063, 10.12, 8.66], [13.131, 12.866, 5.257], [4.539, 6.999, 6.937], [10.256, 5.367, 3.208], [7.198, 4.457, 13.512], [4.983, 13.741, 1.928], [12.147, 0.49, 12.308], [2.997, 0.872, 8.033], [10.331, 11.977, 2.374], [12.572, 8.401, 0.858], [1.671, 12.442, 13.337], [8.306, 5.666, 6.491], [2.194, 7.567, 1.723], [2.389, 11.398, 3.09], [0.323, 9.103, 6.961], [9.449, 6.22, 10.504], [13.169, 0.444, 1.897], [7.914, 9.763, 10.55], [13.704, 4.744, 13.331], [4.35, 4.32, 5.809], [5.361, 13.413, 5.515], [0.579, 8.335, 11.393], [6.902, 2.698, 3.244], [3.69, 5.89, 12.667], [4.87, 0.707, 11.828], [12.946, 1.565, 7.995], [1.832, 2.691, 10.737], [10.513, 8.877, 4.741], [5.366, 4.319, 9.672]]}}, "run_times": ["melt and quench on a learned NEP in LAMMPS, and an anneal on PET-MAD-S 1.6, 6 runs (97 to 103 atoms): 921 to 1,057 s each on 4 vCPUs (AMD EPYC, Intel Xeon).", "r²SCAN+rVV10 relaxation in VASP, 6 runs (97 to 103 atoms): 532 to 2,332 s each on 16 vCPUs (AMD EPYC).", "r²SCAN response to a field in VASP, with no result, 3 runs: 132 to 6,334 s each on 16 vCPUs (AMD EPYC).", "r²SCAN+rVV10 elastic constants in VASP, 6 runs (97 to 103 atoms): 963 to 1,426 s each on 16 vCPUs (AMD EPYC, Intel Xeon).", "HSE06 levels in VASP, 4 runs (97 to 103 atoms): 159 to 206 s each on 16 vCPUs (AMD EPYC, Intel Xeon).", "r²SCAN optical spectrum in VASP, 4 runs (97 to 103 atoms): 483 to 987 s each on 16 vCPUs (AMD EPYC).", "r²SCAN response to a field in VASP (97 atoms): 2,570 s on 16 vCPUs (AMD EPYC).", "r²SCAN+rVV10 force constants in VASP (97 atoms): 1,935 s on 16 vCPUs (AMD EPYC)."]}